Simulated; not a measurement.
{"formula": "SrLaFeRuO6", "space_group": "Pc", "property": "orbital make-up of the electronic states", "method": {"name": "r²SCAN+U (U = 2.5 eV on Fe), with Löwdin's projections of the states", "program": "our DFT code", "known_error": "In our tests on eleven compounds of Cr to Ni, VASP's U, which acts on other orbitals than our DFT code's, gave the d states 1 to 9 points more of the valence edge, in one made the lowest empty state another band's, and moved the d states' centre up by up to 0.4 eV and the anion's p down by up to 0.6 in the five where those were compared, while another choice of orbitals often changes a share by 10 to 60% of itself."}, "notes": ["Our DFT code projects the states on free atoms' orbitals, made orthogonal by Löwdin's method, and our own script averages over energy, so counts and shares are approximate.", "A shell's centre is the mean energy of the middle 80% of its filled states, over all its element's atoms, and its marks are the means around their 10% and 90% points. Its count includes its share of the bonds, so a formally empty shell has one too.", "What a shell has below the lowest energy that is counted, as in the 2s bands of N, O and F, is left out, so its count can be short.", "Energies are from the valence-band top, and states are counted down to −12 eV. A shell may have gaps between its marks, so its centre is a mean and needn't be a level. Weight in a distant band can pull a mark far out, and the centre too.", "The U lowers the filled states of the shell that it acts on and raises the empty ones, so these figures depend on its size.", "The shares of the highest filled and the lowest empty state are means over any states that are degenerate with them. Those within 0.3 eV can differ, since a flatter band nearby can outweigh that state.", "The rest of the states lies in shells that aren't named, such as most elements' outer s, or in no orbital, as between the atoms. Most metals' empty p shells aren't projected on, so their neighbours' counts and shares take in part of that weight.", "The empty d shell of Sr is projected on for the shares, and not for the counts.", "The d shells of Sr and La are wide enough to take in part of the neighbours' states, so their weight in the filled states can be too high.", "The f shell of La is empty in the free atom, so its count is mixed in from other states, and its weight in the filled states depends much on the projection.", "The remaining notes are on the crystal's structure and ground state.", "r²SCAN+U can choose the wrong magnetic order, or give one to a crystal that really has none."], "caution": "The crystal's structure or ground state is in some doubt; see the notes after the results.", "structure": {"cell": {"a": 5.558, "b": 5.549, "c": 9.713, "beta": 125.36}, "sites": [["Sr", "2a", 0, 0.2252, 0], ["La", "2a", 0.4952, 0.2844, 0.5031], ["Fe", "2a", 0.7474, 0.244, 0.2502], ["Ru", "2a", 0.2458, 0.2495, 0.7506], ["O", "2a", 0.001, 0.4752, 0.7826], ["O", "2a", 0.0768, 0.0311, 0.2863], ["O", "2a", 0.4352, 0.477, 0.2214], ["O", "2a", 0.4986, 0.0376, 0.7125], ["O", "2a", 0.5541, 0.262, 1.002], ["O", "2a", 0.927, 0.2425, 0.4993]], "relaxed_in": "r²SCAN+U (U = 2.5 eV on Fe)", "starting_structure": "a calculated one from the Materials Project"}, "values": {"filled_shells": {"La 5d": {"electrons_per_atom": 1.2, "centre_eV": -4.45, "lower_mark_eV": -6.6, "upper_mark_eV": -2.2}, "La 4f": {"electrons_per_atom": 0.2, "centre_eV": -3.43, "lower_mark_eV": -5.7, "upper_mark_eV": -1.4}, "Fe 3d": {"electrons_per_atom": 5.7, "centre_eV": -6.83, "lower_mark_eV": -8.2, "upper_mark_eV": -2.9}, "Ru 4d": {"electrons_per_atom": 5.9, "centre_eV": -3.98, "lower_mark_eV": -6.8, "upper_mark_eV": -0.5}, "O 2p": {"electrons_per_atom": 5.0, "centre_eV": -4.02, "lower_mark_eV": -6.6, "upper_mark_eV": -2.1}}, "shares_within_0.3_eV_of_the_valence_band_top_percent": {"Ru 4d": 58, "O 2p": 27, "Fe 3d": 9, "La 5d": 2, "La 4f": 1, "Sr 4d": 1, "the rest": 2}, "shares_within_0.3_eV_of_the_conduction_band_bottom_percent": {"Ru 4d": 60, "O 2p": 25, "Fe 3d": 10, "La 5d": 2, "La 4f": 1, "Sr 4d": 1, "the rest": 2}, "shares_of_the_highest_filled_state_percent": {"Ru 4d": 63, "O 2p": 29, "La 5d": 3, "Fe 3d": 2, "Sr 4d": 1, "La 4f": 1, "the rest": 2}, "shares_of_the_lowest_empty_state_percent": {"Ru 4d": 58, "O 2p": 20, "Fe 3d": 17, "La 5d": 2, "La 4f": 1, "Sr 4d": 1, "the rest": 2}}, "ground_state": {"method": "r²SCAN+U", "program": "our DFT code", "energy_above_hull_meV_per_atom": 8, "magnetic_order": "antiferromagnetic"}, "notes_on_the_results": {"notes": ["The remaining notes are on the crystal's structure and ground state.", "Against the structure on which the magnetic orders were first compared, the lowest one's relaxation shifts atoms by up to 0.05 Å.", "The electrons with a U may settle in several states, and this is the lowest that a search found in this cell.", "The crystal has moments on Ru, which has no U, and in our tests on such compounds the gap in r²SCAN+U was typically a third of HSE06's.", "The ground state leaves out spin–orbit coupling, which is strong on Ru, and can change or remove the moments, and with them the order and any gap."]}, "run_times": {"this_property": ["Our DFT code, r²SCAN+U single point with density of states, 2 runs (40 atoms, 72 k-points, 350-point k-mesh for the density of states, spin-polarised): 11 to 12 min each on 16 vCPUs (AMD EPYC).", "Of these, the runs added for the analysis of the shells (methods run: r²SCAN+U) used 2.9 vCPU-hours.", "Of these, the runs added for the analysis of the band edges (methods run: r²SCAN+U) used 3.3 vCPU-hours.", "A calculation may also rest on runs that weren't added for it."]}}